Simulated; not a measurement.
{"formula": "Cs2NpS2Cl2", "space_group": "I4/mmm", "property": "magnetic ordering temperature, exchange couplings and magnons", "method": {"name": "r²SCAN linear response, with a classical Monte Carlo", "program": "The DFT code and UppASD 6.0.2", "known_error": "Our tests had too few crystals with such spins to give its error."}, "notes": ["These values belong to the calculated collinear order, which may well not be the real one, and another order would have others.", "The spins are turned slightly, with all the electrons free to relax, and the energy is mapped on E = −Σ J e·e over pairs of unit vectors, so a positive J favours parallel spins.", "The response is on a k-mesh of 80 points, with 152 empty bands and a smearing of 0.05 eV.", "The Curie–Weiss temperature is much rougher than an ordering temperature, and can have the wrong sign where couplings compete.", "With the same couplings, quantum spins S would have mean-field and Curie–Weiss temperatures (S + 1)/S times as large as these classical ones.", "The remaining notes are on the crystal's structure and ground state.", "A partly filled 5f shell has several states in r²SCAN, and a calculation can end in one that is up to 0.1 eV per atom above the lowest, with another gap and another ranking of the magnetic orders.", "The ground state's moments on neptunium are the spins alone, without the orbital moments that spin–orbit coupling brings. The real moments on neptunium, and their order, may be quite different, or they may vanish.", "r²SCAN puts the filled 5f levels of neptunium too high and the empty ones too low, so the real gap may be much wider than r²SCAN's.", "r²SCAN+rVV10 can choose the wrong magnetic order, or give one to a crystal that really has none."], "caution": "Some of these results are doubtful; see the notes after them.", "structure": {"cell": {"a": 5.261, "c": 17.358}, "sites": [["Cs", "4e", 0, 0, 0.358], ["Np", "2a", 0, 0, 0], ["S", "4c", 0, 0.5, 0], ["Cl", "4e", 0, 0, 0.1574]], "relaxed_in": "r²SCAN+rVV10", "starting_structure": "a calculated one from the Alexandria database"}, "values": {"neel_temperature_K": null}, "ground_state": {"method": "r²SCAN+rVV10", "program": "dft", "energy_above_hull_meV_per_atom": 53, "magnetic_order": "antiferromagnetic", "kind_of_order_is_decided_in_this_method": false}, "notes_on_the_results": {"notes": ["Because of the f moments of Np, none of the figures below is given as a value.", "In this calculation it is an insulator. Its spins are Np 3.01 μB, with what they induce around them. Spin–orbit coupling is left out, and the functional describes the f moments of Np badly, so what follows may be far from the truth.", "The chief couplings in meV, each with the first atom's number of such neighbours and how their spins lie: Np–Np −3.25 (2 at 5.26 Å, parallel), −2.29 (2 at 5.26 Å, opposed), +0.12 (4 at 7.44 Å, opposed), −0.26 (4 at 10.52 Å, parallel).", "All of one atom's couplings add up to: Np −2.92 meV. In such a sum each counts as positive where it favours this order. The model fades them out between 7 and 14 Å, and each sum is of the faded ones, though the chief couplings are given whole. Pairs that the crystal's symmetry relates have different couplings in this order, which no Heisenberg model on a rigid lattice would give. The couplings are therefore averaged, and then add up to: Np −1.00 meV. In the model, parallel spins lie 5.0 meV per spin above this order, with the structure held.", "Cooled in UppASD, the model ends in a spiral or canted state, 6.0 meV per spin below this order. In that state the Np–Np pairs at 5.26 Å that are parallel in this order have a mean cosine of −1.00, and the Np–Np pairs at 7.44 Å that are opposed in this order have a mean cosine of +1.00. That is for the averaged couplings. With those that were calculated, a small turn lowers this order's energy markedly, so a canted state or another order may lie lower.", "In a classical Monte Carlo (UppASD) the cooled state orders at 17 K, against 43 K in mean field. That state isn't the collinear order that was calculated. Couplings from small turns may not hold so far from the calculated order, so they suggest only that turning some spins would lower it. In one direction its order has next to no stiffness, since its layers or chains are hardly coupled or since couplings cancel, and a lone layer or chain of such spins never quite orders. So the Monte Carlo's figure is only an estimate: the temperature at which the order spreads across the finite sample that was simulated, or across one of its layers. Whether and where the real crystal orders would depend on its anisotropy and on quantum fluctuations, which are left out. The Curie–Weiss temperature is −43 K for these classical spins.", "In our tests this response put near neighbours' couplings up to about 4 meV too far in favour of the order that it started from. With couplings as weak as these, that can decide whether the order is stable, and raise its temperature and its magnons' energies and speeds.", "The remaining notes are on the crystal's structure and ground state.", "The magnetic order is undecided, since the states that were compared may fill their orbitals differently."]}, "run_times": {"this_property": ["r²SCAN single point (14 atoms, 36 k-points, spin-polarised, light settings): 2.5 min on 4 vCPUs (Intel Xeon).", "r²SCAN single point with exchange couplings (14 atoms, 80 k-points, spin-polarised): 5.5 min on 32 vCPUs (Intel Xeon).", "UppASD, classical Heisenberg Monte Carlo temperature scan with the model's ground state (2 spins and 44 couplings per cell, supercells of some thousands of spins): 55 s on 16 vCPUs (AMD EPYC).", "Together these used 3.3 vCPU-hours."]}}